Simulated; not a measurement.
{"formula": "SrGa2Al4", "space_group": "Cmmm", "property": "relaxed structure and formation energy", "method": {"name": "r²SCAN", "program": "dft", "known_error": "On alloys and other crystals with few anions or none in our tests, it missed measured formation enthalpies by 0.05 eV per atom and volumes by 1.5% on average. Its competing phases and elements may have used any of our builds. Put on one zero, their energies agreed within 0.13 meV per atom in nine of ten, but about one magnetic run in fifty ended in another state."}, "notes": ["A learned potential took the relaxation's first steps, and DFT finished it. No distortion of lower symmetry was looked for, except any that an order of spins or orbitals brings, so the crystal may be unstable against one.", "The hull is built from a list of measured and predicted phases of these elements, in the same method. Most of those were relaxed by a learned potential and then loosely by DFT, which in a few left the potential's cell as it was.", "The states at the Fermi level are averaged over about 0.1 eV.", "A label such as Al1 counts that element's sites, in the structure's order.", "The formation energy is relative to fcc Sr (ferromagnetic in r²SCAN, unlike the real metal; the moments lower that metal by about 8 meV per Sr atom), α-Ga and fcc Al.", "Our list of phases has no other structure of this formula, so none was compared."], "values": {"formation_energy_eV_per_atom": -0.24, "energy_above_hull_meV_per_atom": 69, "cohesive_energy_eV_per_atom": 3.36, "band_gap_eV": 0.0, "states_at_fermi_level_per_eV_per_atom": 0.39, "unenhanced_sommerfeld_coefficient_mJ_per_K2_per_mol_of_atoms": 0.92, "density_g_per_cm3": 4.02, "volume_Å3_per_atom": 19.74, "magnetic_order": "none", "dimensions_of_bonding": 3, "is_polar": false, "nearest_neighbours_Å": {"Ga–Al": 2.63, "Ga–Ga": 2.63, "Sr–Ga": 3.3}, "neighbours": {"Sr": "8 Ga at 3.30 Å and 8 Al (4 at 3.53 and 4 at 3.61 Å)", "Ga": "1 Ga at 2.63 Å, 4 Al (2 at 2.63 and 2 at 2.65 Å) and 4 Sr at 3.30 Å", "Al1": "2 Ga at 2.65 Å, 8 Al (2 at 2.78, 2 at 2.80 and 4 at 3.03 Å) and 2 Sr at 3.61 Å [distorted cuboctahedron]", "Al2": "2 Ga at 2.63 Å, 8 Al (2 at 2.80, 2 at 2.87 and 4 at 3.03 Å) and 2 Sr at 3.53 Å [1 more Ga at 3.40 Å]"}, "lowest_mixture_of_other_formulas": [{"formula": "SrGa2Al2", "space_group": "I4/mmm", "share_of_atoms": 0.714, "formation_energy_eV_per_atom": -0.433, "structure_is_from": "the Materials Project"}, {"formula": "Al", "share_of_atoms": 0.286}], "energy_above_that_mixture_meV_per_atom": 69}, "structure": {"cell": {"a": 4.308, "b": 15.074, "c": 4.257}, "sites": [["Sr", "2a", 0, 0, 0], ["Ga", "4j", 0, 0.4128, 0.5], ["Al", "4i", 0, 0.3082, 0], ["Al", "4j", 0, 0.1872, 0.5]], "relaxed_in": "r²SCAN", "before_relaxation": {"source": "a calculated one from the Alexandria database", "space_group": "Cmmm", "cell": {"a": 4.279, "b": 15.367, "c": 4.282}, "sites": [["Sr", "2a", 0, 0, 0], ["Ga", "4j", 0, 0.4152, 0.5], ["Al", "4i", 0, 0.3093, 0], ["Al", "4j", 0, 0.1865, 0.5]]}}, "notes_on_the_results": {"notes": ["No moments survive from a start with parallel spins."]}, "run_times": {"relaxation_and_ground_state": ["The learned potential PET-MAD, first guess at the structure, which DFT may not use (7 atoms): 12 s on 4 vCPUs (AMD EPYC).", "r²SCAN single point, 4 runs (7 atoms): from 7 s (224 k-points, light settings) to 14 s (672 k-points) on 4 vCPUs (AMD EPYC), summing to 46 s.", "r²SCAN relaxation, 2 runs (7 atoms): 8 s (280 k-points, 6 steps) and 13 s (672 k-points, 5 steps) on 16 vCPUs (AMD EPYC).", "r²SCAN single point with band energies (7 atoms, 336 k-points, bands at 286 k-points): 7 s on 16 vCPUs (AMD EPYC).", "Together these used 11 vCPU-minutes."]}}